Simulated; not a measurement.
{"formula": "Cd12Ge17B8O58", "space_group": "P-4", "property": "relaxed structure and ground state", "method": {"name": "BLYP", "program": "dft", "in_general": "The crystal is relaxed with density functional theory in a plane-wave PAW code, using BLYP, a GGA functional, with spin. DFT starts from a learned potential's guess (PET-MAD or PET-OMat) where that lies near the starting structure, and from the starting structure too where the guess goes far. A few collinear magnetic orders are tried wherever a moment survives, and the relaxation keeps the starting symmetry unless such an order lowers it. All this is at 0 K, for perfectly ordered crystals, without zero-point energy, spin–orbit coupling, a Hubbard U or long-range dispersion forces."}, "values": {"volume_Å3_per_atom": 11.92, "density_g_per_cm3": 5.27, "formation_energy_eV_per_atom": -1.673, "band_gap_eV": 1.78, "least_direct_gap_eV": 1.92, "magnetic_order": "none"}, "structure": {"cell": {"a": 15.331, "c": 4.82}, "sites": [["Cd", "4h", 0.0124, 0.3228, 0.4859], ["Cd", "4h", 0.1056, 0.8554, 0.4904], ["Cd", "4h", 0.2422, 0.6402, 0.4981], ["Ge", "1a", 0, 0, 0], ["Ge", "4h", 0.104, 0.5152, 0.997], ["Ge", "4h", 0.1917, 0.2824, -0.0022], ["Ge", "4h", 0.2173, 0.4232, 0.4958], ["Ge", "4h", 0.3557, 0.4642, 0.9917], ["B", "4h", 0.0267, 0.185, 0.9637], ["B", "4h", 0.1171, 0.7088, 0.9769], ["O", "2g", 0, 0.5, 0.1687], ["O", "4h", 0.0214, 0.0956, 0.8024], ["O", "4h", 0.0333, 0.1779, 0.2546], ["O", "4h", 0.0502, 0.7671, 0.8507], ["O", "4h", 0.1011, 0.6202, 0.8351], ["O", "4h", 0.1056, 0.2268, 0.8202], ["O", "4h", 0.1139, 0.4346, 0.7294], ["O", "4h", 0.1192, 0.7079, 0.2722], ["O", "4h", 0.1439, 0.3482, 0.2651], ["O", "4h", 0.1845, 0.5206, 0.2677], ["O", "4h", 0.204, 0.7377, 0.8432], ["O", "4h", 0.2557, 0.3274, 0.722], ["O", "4h", 0.2821, 0.5031, 0.7252], ["O", "4h", 0.3122, 0.3959, 0.2585], ["O", "4h", 0.3997, 0.559, 0.1609]], "relaxed_in": "BLYP", "starting_structure": "a measured one from the Crystallography Open Database", "before_relaxation": {"space_group": "P-4", "cell": {"a": 14.928, "c": 4.697}, "sites": [["Cd", "4h", 0.0108, 0.3253, 0.4838], ["Cd", "4h", 0.1064, 0.8537, 0.4898], ["Cd", "4h", 0.2461, 0.6383, 0.4972], ["Ge", "1a", 0, 0, 0], ["Ge", "4h", 0.1045, 0.5136, 0.9999], ["Ge", "4h", 0.192, 0.2827, 0.0009], ["Ge", "4h", 0.2168, 0.4223, 0.4981], ["Ge", "4h", 0.3553, 0.4624, 0.9927], ["B", "4h", 0.0276, 0.1849, 0.9626], ["B", "4h", 0.118, 0.7074, 0.9736], ["O", "2g", 0, 0.5, 0.1767], ["O", "4h", 0.0213, 0.0948, 0.7983], ["O", "4h", 0.0342, 0.1784, 0.2575], ["O", "4h", 0.0495, 0.7655, 0.8474], ["O", "4h", 0.1024, 0.6172, 0.8295], ["O", "4h", 0.1074, 0.2267, 0.8151], ["O", "4h", 0.1132, 0.4326, 0.7297], ["O", "4h", 0.1213, 0.706, 0.2741], ["O", "4h", 0.1432, 0.3491, 0.2665], ["O", "4h", 0.1862, 0.5193, 0.2697], ["O", "4h", 0.2052, 0.7373, 0.8346], ["O", "4h", 0.257, 0.3288, 0.7271], ["O", "4h", 0.2814, 0.5031, 0.7265], ["O", "4h", 0.3128, 0.394, 0.2634], ["O", "4h", 0.3988, 0.5584, 0.1622]]}}, "measured": ["The calculation began from the structure of COD 4326212 (Xu et al., Inorganic Chemistry, 2011, doi:10.1021/ic2008254)."], "notes_on_the_results": {"notes": ["Relaxed Cd₁₂Ge₁₇B₈O₅₈: space group P-4, 95 atoms in the primitive cell, 11.92 Å³ per atom, 5.27 g/cm³", "Neighbours: Cd1 and Cd3 have 7 O at 2.31 to 2.73 Å [1 more O at 3.12 to 3.17 Å]. Cd2 has 8 O (7 at 2.36 to 2.57 and 1 at 2.90 Å) [1 more O at 3.47 Å]. Ge1, Ge2, Ge3 and Ge5 have 4 O at 1.78 to 1.81 Å [GeO₄ tetrahedron, angles 103 to 123°]. Ge4 has 6 O at 1.90 to 1.96 Å [GeO₆ octahedron, angles 85 to 95°]. B1 and B2 have 4 O at 1.41 to 1.58 Å. O1 and O15 have 2 Ge at 1.80 to 1.81 Å (126 to 128° apart). O2, O5 and O6 have 1 B at 1.53 to 1.58 Å, 1 Ge at 1.78 to 1.79 Å (B–O–Ge 117 to 127°) and 2 Cd at 2.36 to 2.72 Å. O3 and O8 have 1 B at 1.41 to 1.42 Å and 3 Cd at 2.31 to 2.51 Å. O4 has 2 B at 1.49 Å (134° apart) and 2 Cd at 2.36 and 2.43 Å. O7, O10, O12 and O13 have 2 Ge at 1.79 to 1.95 Å (121 to 124° apart) and 1 Cd at 2.32 to 2.60 Å. O9 has 2 Ge at 1.79 and 1.96 Å (120° apart) and 1 Cd at 2.31 Å. O11 has 1 B at 1.54 Å, 1 Ge at 1.79 Å (B–O–Ge 125°) and 2 Cd at 2.31 and 2.90 Å. O14 has 2 Ge at 1.79 and 1.90 Å (126° apart) and 1 Cd at 2.73 Å. The shortest Cd–B distance is 3.09 Å, Ge–Ge 3.22 Å, Cd–Cd 3.28 Å and Cd–Ge 3.35 Å.", "Formation energy: −1.673 eV per atom, from hcp Cd (space group P6_3/mmc), Ge (space group Fd-3m), α-rhombohedral B (space group R-3m) and O₂ molecules.", "Magnetism: no moments survive from a start with parallel spins.", "Band gap (BLYP): 1.78 eV, indirect, from Z to Γ. The least direct gap is 1.92 eV, at Γ."]}, "run_times": {"this_calculation": ["The learned potential PET-MAD, first guess at the structure, which DFT may not use (95 atoms): 30 s on 4 vCPUs (Intel Xeon).", "BLYP single point, 2 runs (95 atoms): 47 s (32 k-points) and 79 s (12 k-points, spin-polarised) on 16 vCPUs.", "BLYP relaxation (95 atoms, 12 k-points, 7 steps): 54 s on 16 vCPUs (AMD EPYC).", "BLYP single point with band energies, 2 runs (95 atoms, 12 k-points): 76 s (bands at 19 k-points) and 2.2 min (bands at 53 k-points) on 16 vCPUs.", "Together these used 1.8 vCPU-hours."]}}